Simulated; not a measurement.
{"formula": "GdMgGa", "space_group": "P-62m", "property": "altermagnetism and spin splitting", "method": {"name": "r²SCAN", "program": "dft", "known_error": "Its classing of a given order agreed with a second analysis for all 137 antiferromagnets in our tests, so it is as sure as the calculated order and structure."}, "notes": ["These values belong to the calculated collinear order, which may well not be the real one, and another order would have others.", "The remaining notes are on the crystal's structure and ground state.", "A non-collinear magnetic order, of which none was calculated, may be lower.", "r²SCAN can choose the wrong magnetic order in a metal."], "caution": "The crystal's structure or ground state is in some doubt; see the notes after the results.", "structure": {"cell": {"a": 7.325, "c": 4.449}, "sites": [["Gd", "3f", 0.4244, 0, 0], ["Mg", "3g", 0.7569, 0, 0.5], ["Ga", "1a", 0, 0, 0], ["Ga", "2d", "1/3", "2/3", 0.5]], "relaxed_in": "r²SCAN", "starting_structure": "a calculated one from the Materials Project"}, "values": {"is_altermagnet": false, "largest_spin_moment_within_a_sphere_μB": 7.2}, "ground_state": {"method": "r²SCAN", "program": "dft", "energy_above_hull_meV_per_atom": 0, "magnetic_order": "antiferromagnetic", "kind_of_order_is_decided_in_this_method": false}, "notes_on_the_results": {"notes": ["In the calculated order, spins are opposed in 2/3 of the Gd–Gd pairs at 3.79 Å and in none at 4.45 Å. The real crystal's pattern can be another.", "It isn't an altermagnet, since a translation takes one spin's atoms to the other's, which makes the two spins' bands the same at every k-point. None of the orders that were searched is one.", "The remaining notes are on the crystal's structure and ground state.", "The magnetic order is undecided, since the lowest states are too close to rank with confidence.", "In its magnetic order, a distortion shifts atoms by up to 0.01 Å, which is averaged out in the structure that is given."]}}